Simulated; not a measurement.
{"formula": "ZnInGaO4", "space_group": "R3m", "property": "a dopant's or impurity's charge states, levels and formation energy", "of": {"defect": "Ce on Ga's site"}, "series": ["Guests on Ga's site in ZnInGaO4 (R3m)", "Ce on Ga's site in different crystals"], "results": {"r²SCAN": {"method": {"name": "r²SCAN supercell at one k-point, searched from several starting structures in PBEsol, corrected for its size, and set against HSE06's band edges, with the energies of the states that are stable or nearly so from a larger supercell of 175 atoms", "program": "VASP 6.6.1 for the supercells and the alignment of the band edges, and our DFT code for the host's permittivities, gap in HSE06 and competing phases, with our own scripts for the search, the relaxations and the size correction", "known_error": "Levels of a 4f shell weren't checked against measurement. In r²SCAN, Eu's lay 1.1 and 2.9 eV nearer the valence band, in two crystals, than an empirical model of spectra puts them. Formation energies were checked only for 8 interstitial 3d metals in Si, and were 0.43 eV (16%) from measured ones on average, and mostly too low.", "formation_energies": "They are VASP's, all lowered by 0.05 eV, which is our DFT code's difference from it on single points at a charge of +1, each with its own elements. That is because VASP's PAW files here are lighter."}, "values": {"host_band_gap_in_HSE06_eV": 3.03, "stable_charges": [1, 0], "further_charges_may_be_stable": true, "transition_levels": [{"charges": "+1/0", "above_valence_band_eV": null, "below_conduction_band_eV": null}], "formation_energy_with_fermi_level_at_valence_band_top_eV": {"+1": -0.8, "0": null}, "formation_energy_with_fermi_level_in_mid_gap_eV": 0.72, "growth_for_these_energies": {"favours_the_defect": "most", "chemical_potentials_from_elements_at_0_K_eV": {"Ce": -5.03, "Ga": -0.8}, "in_equilibrium_with": ["the phases into which the crystal would decompose, in its place", "solid InO from Alexandria", "solid ZnO from the Materials Project", "solid In₂O₃ from the Materials Project", "solid ZnGa₂O₄ from the Materials Project", "solid CeO₂ from the Materials Project"]}, "unpaired_electrons": {"+1": 0, "0": 1}}, "bader_charges": {"method": "Bader's partition of r²SCAN's density in our DFT code, on VASP's structures and spins, in units of e. They are usually much smaller than formal charges.", "by_the_cell's_charge": {"+1": {"guest": 2.33, "atom_that_it_replaces": 1.99, "nearest_neighbours": [{"element": "O", "count": 5, "mean_charge": -1.27, "in_the_perfect_crystal": -1.33}]}}}, "second_code": {"method": "Our DFT code repeated the stable states in r²SCAN as single points on VASP's structures and spins, with its own PAW files and its own energies of the elements. It then searched each for a lower electronic state, with the spin free and the atoms held. The structures, the band edges, any change in a larger supercell and any hydrogen-like estimate are taken from the first calculation, so those aren't checked. For a localised carrier only the closed shell at its structure was repeated, since its energy is taken from that.", "formation_energy_from_the_elements_in_mid_gap": {"VASP_eV": -3.46, "dft_eV": -3.51, "difference_as_percent": -1.5}, "search_by_charge": {"+1": "It found no state more than 0.05 eV lower."}}}, "HSE06": {"method": {"name": "HSE06 supercell at one k-point, with the atoms relaxed from where r²SCAN left them after a search in PBEsol, and corrected for its size, with r²SCAN's changes of energy in a larger supercell of 175 atoms", "program": "Our DFT code, after the semilocal runs in VASP 6.6.1, with our own scripts for the search, the relaxations and the size correction", "known_error": "Levels of a 4f shell weren't checked against measurement. In r²SCAN, Eu's lay 1.1 and 2.9 eV nearer the valence band, in two crystals, than an empirical model of spectra puts them."}, "values": {"host_band_gap_eV": 3.06, "stable_charges": [1, 0], "further_charges_may_be_stable": true, "transition_levels": [{"charges": "+1/0", "above_valence_band_eV": 2.79, "below_conduction_band_eV": 0.26}]}}, "DD-RSH-CAM": {"method": {"name": "DD-RSH-CAM supercell at one k-point, with the atoms relaxed from where r²SCAN left them after a search in PBEsol, and corrected for its size, with r²SCAN's changes of energy in a larger supercell of 175 atoms", "program": "Our DFT code, after the semilocal runs in VASP 6.6.1, with our own scripts for the search, the relaxations and the size correction", "known_error": "Levels of a 4f shell weren't checked against measurement. In r²SCAN, Eu's lay 1.1 and 2.9 eV nearer the valence band, in two crystals, than an empirical model of spectra puts them."}, "values": {"host_band_gap_eV": 4.49, "stable_charges": [1, 0], "further_charges_may_be_stable": true, "transition_levels": [{"charges": "+1/0", "above_valence_band_eV": 3.88, "below_conduction_band_eV": 0.61}], "capture_of_a_carrier": {"charge_before": 0, "captures": "hole", "zero_phonon_line_eV": 3.88, "relaxation_energy_eV": 1.19, "mean_phonon_energy_meV": 78, "huang_rhys_factor": 15.3, "classical_barrier_to_nonradiative_capture_eV": 1.53, "emission_peak_if_radiative_eV": 2.69, "emission_width_at_300_K_eV": 0.75}}}}, "formation_energy_from_the_elements_in_mid_gap": {"about": "The guest comes from its element at 0 K, and any atom that it replaces returns to its own, so no compound limits their chemical potentials. The Fermi level is in the middle of HSE06's gap, and each method has its own lowest charge there. The elements have r²SCAN's structures and magnetic orders in each method, but for weak moments and moves worth under 0.05 eV, and any change that r²SCAN found in a larger supercell is added in each. Unless it's noted otherwise, the r²SCAN and rev-vdW-DF2 values are VASP's, shifted by our DFT code's difference from it on single points in r²SCAN. The HSE06 value comes from the same code and supercells as its levels, with no dispersion forces. The rev-vdW-DF2 value comes from single points in VASP on r²SCAN's structures and spins, at each charge within 0.5 eV of the lowest in r²SCAN. HSE06's and rev-vdW-DF2's formation energies haven't been checked against measurements. HSE06's value rests on elemental Ce, and a hybrid is poorly suited to a metal with partly filled d bands.", "r²SCAN": {"program": "VASP, shifted towards our DFT code", "charge": 1, "energy_eV": -3.51}, "HSE06": {"program": "our DFT code", "charge": 1, "energy_eV": -3.97, "by_charge_with_fermi_level_at_valence_band_top_eV": {"+1": -5.5, "0": -2.71}}, "rev-vdW-DF2": {"program": "VASP, shifted towards our DFT code", "charge": 1, "energy_eV": -3.21}, "agreement": {"on_the_sign": "they agree", "spread_eV": 0.76, "spread_as_percent_of_the_mean_size": 21}}, "explaining_quantities": {"about": "These are for the first supercell, and the charges that came out stable, except those whose energy is only an estimate. Each functional relaxes from the last one's structure, and stops once it's predicted to gain under 8 meV more (16 in r²SCAN, after its first step), so distances may be a few hundredths of an Å off its own minimum, or still the last one's. One k-point can split bonds that should be equal, by as much as 6% for a soft centre in a narrow gap, and so a splitting of that size doesn't show a real distortion. A guest's move off its site may be false too. Orbitals are Kohn–Sham ones at the supercell's one k-point, which misses the band edges, and count from that functional's own valence-band top with no correction for the cell's charge, so they aren't transition levels. The nearest atoms needn't all be bonded.", "host_band_edges_on_r²SCAN's_structure_with_the_mean_potentials_aligned": {"r²SCAN": {"valence_band_top_eV": 0.0, "conduction_band_bottom_eV": 1.76}, "HSE06": {"valence_band_top_eV": -0.96, "conduction_band_bottom_eV": 2.07}}, "host_static_permittivity_in_r²SCAN_principal_values": [9.4, 9.4, 13.0], "r²SCAN": {"moments_and_shares": "within VASP's atomic spheres", "nearest_atoms_of_the_replaced_atom_Å": {"O": [1.91, 1.91, 1.91, 1.95, 1.97]}, "by_charge": {"+1": {"nearest_atoms_Å": {"O": [2.13, 2.13, 2.13, 2.15, 2.15]}, "guest_off_its_site_Å": 0.08, "largest_move_of_a_host_atom_Å": 0.26, "the_cell's_moment_μB": 0, "highest_filled_orbital": {"eV": -0.17, "percent_on_the_guest": 0}, "lowest_empty_orbital": {"eV": 1.68, "percent_on_the_guest": 95}}, "0": {"is_settled": false, "nearest_atoms_Å": {"O": [2.19, 2.19, 2.19, 2.22, 2.23]}, "guest_off_its_site_Å": 0.09, "largest_move_of_a_host_atom_Å": 0.34, "percent_of_the_trapped_carrier_on_the_guest": 96}}}, "HSE06": {"moments_and_shares": "Hirshfeld's and Voronoi's, in our DFT code", "nearest_atoms_of_the_replaced_atom_Å": {"O": [1.91, 1.91, 1.91, 1.95, 1.97]}, "by_charge": {"+1": {"nearest_atoms_Å": {"O": [2.12, 2.12, 2.12, 2.13, 2.13]}, "guest_off_its_site_Å": 0.07, "largest_move_of_a_host_atom_Å": 0.23, "the_cell's_moment_μB": 0, "highest_filled_orbital": {"eV": -0.16, "percent_on_the_guest": 0}, "lowest_empty_orbital": {"eV": 3.67, "percent_on_the_guest": 73}}, "0": {"nearest_atoms_Å": {"O": [2.19, 2.19, 2.19, 2.25, 2.25]}, "guest_off_its_site_Å": 0.09, "largest_move_of_a_host_atom_Å": 0.37, "the_cell's_moment_μB": 1, "moment_on_the_guest_μB": 0.91, "highest_filled_orbital": {"eV": 2.68, "percent_on_the_guest": 85}, "lowest_empty_orbital": {"eV": 4.18, "percent_on_the_guest": 1}}}}, "DD-RSH-CAM": {"moments_and_shares": "Hirshfeld's and Voronoi's, in our DFT code", "nearest_atoms_of_the_replaced_atom_Å": {"O": [1.91, 1.91, 1.91, 1.95, 1.96]}, "by_charge": {"+1": {"nearest_atoms_Å": {"O": [2.11, 2.11, 2.11, 2.13, 2.14]}, "guest_off_its_site_Å": 0.04, "largest_move_of_a_host_atom_Å": 0.22, "the_cell's_moment_μB": 0, "highest_filled_orbital": {"eV": -0.09, "percent_on_the_guest": 2}, "lowest_empty_orbital": {"eV": 5.53, "percent_on_the_guest": 7}}, "0": {"nearest_atoms_Å": {"O": [2.2, 2.2, 2.2, 2.25, 2.27]}, "guest_off_its_site_Å": 0.06, "largest_move_of_a_host_atom_Å": 0.37, "the_cell's_moment_μB": 1, "moment_on_the_guest_μB": 0.97, "highest_filled_orbital": {"eV": 1.9, "percent_on_the_guest": 90}, "lowest_empty_orbital": {"eV": 5.67, "percent_on_the_guest": 1}}}}}, "structure": {"host": {"relaxed_in": "r²SCAN", "relaxed_by": "our DFT code", "cell": {"a": 3.311, "c": 25.765}, "sites": [["Zn", "3a", 0, 0, 0], ["In", "3a", 0, 0, 0.2157], ["Ga", "3a", 0, 0, 0.4317], ["O", "3a", 0, 0, 0.0977], ["O", "3a", 0, 0, 0.3553], ["O", "3a", 0, 0, 0.5074], ["O", "3a", 0, 0, 0.9235]], "starting_structure": "a calculated one from the Materials Project"}, "defect_in_r²SCAN": {"supercell_vectors_Å": [[-4.966, -8.601, 0.0], [4.966, -8.601, 0.0], [-1.655, -4.779, 8.588]], "the_16_nearest_atoms_from_the_guest_by_charge_Å": {"+1": [["O", -1.85, 1.07, 0.04], ["O", 0.0, -2.13, 0.05], ["O", 1.85, 1.07, 0.05], ["O", -0.01, 0.0, -2.15], ["O", 0.0, 0.0, 2.15], ["Zn", 1.75, 1.0, -2.51], ["Zn", 0.0, -2.02, -2.51], ["Zn", -1.76, 1.01, -2.53], ["Ga", -1.68, 2.93, 0.08], ["Ga", 1.7, -2.92, 0.09], ["Ga", -3.38, -0.01, 0.08], ["Ga", 3.38, -0.01, 0.09], ["Ga", -1.7, -2.93, 0.09], ["Ga", 1.69, 2.93, 0.09], ["In", 0.0, -1.93, 3.18], ["In", 1.68, 0.97, 3.18]], "0, not settled": [["O", -1.89, 1.09, 0.05], ["O", 0.0, -2.19, 0.08], ["O", 1.9, 1.1, 0.07], ["O", -0.01, 0.0, -2.22], ["O", -0.01, 0.0, 2.23], ["Zn", 1.73, 1.0, -2.5], ["Zn", 0.0, -2.01, -2.5], ["Zn", -1.76, 1.01, -2.5], ["Ga", 3.37, -0.01, 0.1], ["Ga", 1.69, -2.92, 0.1], ["Ga", -1.69, 2.93, 0.1], ["Ga", -3.38, -0.01, 0.09], ["Ga", 1.68, 2.93, 0.11], ["Ga", -1.7, -2.92, 0.11], ["In", 0.0, -1.93, 3.18], ["In", 1.67, 0.96, 3.18]]}}}, "notes": {"on all the methods": ["Charges from +1 to −1 were calculated, in a supercell of 63 atoms whose images lie 9.9 Å apart. There, at one mean-value k-point, away from Γ, VASP relaxed 15 defect structures with PBEsol, and then, with r²SCAN, the best at each charge that the defect held. A relaxation stops, often at its first step in the second functional, once it is predicted to gain under 4 meV more in the first or 8 meV in the second (16 after its first step), and that gain is counted. One that runs out of steps may have up to 50 meV left. The size correction (after Kumagai and Oba) uses a static permittivity of 9.4 to 13.0 by axis. Of the structures in PBEsol, 4 began from random distortions, at a charge of +1. Where PBEsol left other forms near the best there, the lowest few were relaxed in r²SCAN too. That stage found no clearly lower state that is counted.", "Only the nearest neighbours are listed, so longer bonds may be left out.", "Every value leaves out spin–orbit coupling, which in r²SCAN narrows the host's gap by 0.02 eV (1%).", "The host was relaxed with its symmetry kept. On a coarser k-mesh that both codes took, VASP's gap with the supercell's PAW files differs from our DFT code's in HSE06 by −0.051 eV (−1.7%), and in DD-RSH-CAM by −0.065 eV (−1.5%). The conduction-band bottom is set by our DFT code's gap, so depths below it from VASP's cells would change by as much against VASP's own.", "DD-RSH-CAM's share of exact exchange comes from the electronic permittivity in r²SCAN, and wasn't made self-consistent. Fitted to the screening in the random-phase approximation on r²SCAN's bands, its inverse range is 1.45 Å⁻¹.", "The search can still miss a lower structure. In 91 settled defects of a random sample, twelve further random starting structures at each charge that they held lowered the least energy at some Fermi level by over 0.1 eV in 11, in r²SCAN's first supercell. The median of those falls was 0.4 eV (17% of the gap), and the largest 1.9 eV. Counting unstable charges too, 27 of 424 states fell by over 0.1 eV. This record's values include no such further random structures.", "To scale any error here, 0.1 eV is 3.3% of this crystal's gap in HSE06. The tests and other runs of ours that the methods' notes cite mostly used earlier builds of the programs."], "on r²SCAN": ["Aligned by the mean electrostatic potential, HSE06's valence-band top lies 0.96 eV below r²SCAN's, and its conduction-band bottom 0.32 eV above r²SCAN's, whose gap is 1.76 eV with the supercell's settings. Unless it is said below, a deep level stays put while those edges move, so its depth changes by that edge's shift.", "With r²SCAN, VASP also relaxed the states that are stable or nearly so in a larger supercell, of 175 atoms whose images lie 12.8 Å apart, and corrected them likewise. That changed their energies by −0.17 eV at +1 and −0.22 eV at 0 with the electron trapped. The results include those changes, while the structures and the relaxation that follows a capture are the first cell's. Any other charge takes the change of the nearest one that was repeated without a trapped carrier. Counting from the valence-band top, the first cell alone gave (+1/0) at 1.98 eV. Not all of that is settled. A still larger cell might move the formation energy by up to as much again, either way.", "It isn't known whether the defect can turn negative.", "At a charge of +1, it has 5 O at 2.14 Å, where Ga had 5 O at 1.91 to 1.97 Å. At a charge of 0 the defect has the localised electron. 96% of its orbital is on one Ce. The Ce's 5 bonds to O, of 2.14 Å, lengthen by 0.06 Å.", "These energies put the crystal 22 meV per atom above its competing phases of other formulas, which is within the functional's error, so it is taken as level with them, which narrows the chemical potentials' range or fixes them.", "The following capture's numbers are only for information, and aren't settled, since the energy of one of its two charges isn't. At a charge of 0 the defect can capture a hole from the valence-band top, which frees 1.92 eV. The atoms then move, by 0.8 amu^½ Å in mass-weighted distance, and give 0.62 eV to phonons, so the emission peaks at 1.31 eV. Of that relaxation, 0.31 eV is the correction for the cell's size, mostly for the ions' polarisation beyond it. The motion and its forces are only those within the cell. By the forces that set off that motion, the phonons' mean energy is 74 meV, and so the Huang–Rhys factor is 8.3. That makes the band 0.50 eV wide at half its height in the cold, and 0.53 eV at 300 K. The two states' parabolas cross 0.70 eV up, which is the classical barrier to capture without light. Any error in HSE06's gap passes into these energies.", "Where Ce has a partly filled d or f shell, its levels are less sure, since r²SCAN misplaces such a shell. Spin–orbit coupling is left out, though it is strong in the f shell of Ce. At a charge of −1 the extra electrons spread widely from each of the search's usual starting structures that settled in PBEsol, whose conduction band lies too low. So four distorted starting structures were relaxed again at a k-point where that band lies 1.12 eV higher. None gave a settled structure with those electrons localised in the gap. A DX centre isn't ruled out.", "At a charge of 0 the electron settles deeply on Ce, whose empty levels r²SCAN may put far too low, so that charge's energy and levels aren't settled.", "These numbers aren't settled, and are only for information. With the Fermi level at the valence-band top, the formation energy came out at 1.13 eV at a charge of 0. A localised carrier's energy is from an orbital of the distorted cell without it, and moves with its band edge from r²SCAN to HSE06. Counted from the valence-band top, the runs put the level (+1/0) at 1.92 eV.", "O₂ is taken as no richer than at 1000 K and 1 bar, and all else is at 0 K. With the Fermi level less than 0.80 eV above the valence-band top its energy is below zero, so it would form until it had pushed the Fermi level back.", "HSE06 often makes so wide a gap too narrow, by a few tenths of an eV or, in the widest, by over 2 eV, so levels may lie further from one edge or both than is given, and one just inside the true gap may be missed. The edges' error also passes into the formation energies of charged states, and of those with a shallow or localised carrier.", "The chemical potentials rest on energies at 0 K in r²SCAN, by our DFT code, of the elements, the host and any competing phases, each relaxed within its symmetry and searched for lower magnetic states in small cells. Those phases were picked from lists of known and predicted crystals by earlier calculations and learned potentials' estimates, so one may have been missed. Unmeasured cells that seem to be only the host with a little of the guest weren't counted.", "The potentials depend on a compound of which our lists have no measured structure. If it isn't really so stable, the defect would usually cost less."], "on HSE06": ["Our DFT code then relaxed the perfect cell and three of the defect's structures in HSE06, on the same lattice. The perfect cell's atoms moved by up to 0.01 Å, which gained 0.02 eV, and the defect's structures were given the same moves beforehand. The valence-band top and the gap of 3.06 eV are HSE06's by our DFT code for the crystal's own cell, whose atoms were relaxed likewise, but on a k-mesh and with its symmetry kept. That widened the gap by 0.03 eV.", "At each structure's end our DFT code searched for a lower electronic state, with the net spin free. The atoms were held in that search, so it can miss a state that is lower only once they have moved. For the states that count it found none more than 0.03 eV lower.", "With r²SCAN, VASP also relaxed the states that are stable or nearly so in a larger supercell, of 175 atoms whose images lie 12.8 Å apart, and corrected them likewise. That changed their energies by −0.17 eV at +1 and −0.22 eV at 0. HSE06 wasn't run in that cell, and its energies at those charges are given the same changes. Any other charge takes the change of the nearest one that was repeated without a trapped carrier. Where its own electron is spread and not trapped, that state takes the change of the one without it.", "No negative state was found to be stable in the gap (but no starting structure put a second electron into the first one's distortion).", "Counting from the valence-band top, the study from r²SCAN's energies, in HSE06's gap of 3.03 eV on r²SCAN's structure, has (+1/0) at 1.92 eV. That study's energy at a charge of 0 isn't plain r²SCAN's, whose self-interaction tends to spread a carrier. The trapped electron's energy is taken from its orbital, as calculated in the same structure without that carrier. Not all of that study's levels are settled.", "At a charge of +1, it has 5 O at 2.13 Å, where Ga had 5 O at 1.91 to 1.97 Å. At a charge of 0, with one unpaired electron and 90% of the atoms' spin on one Ce, it has 5 O at 2.19 to 2.25 Å, where Ga had 5 O at 1.91 to 1.97 Å.", "The defect's own relaxation in HSE06 gained 0.03 eV at +1 and 0.02 eV at 0. With self-interaction taken out, the study in r²SCAN traps an electron 1.10 eV from the conduction-band bottom, at a charge of 0. Methods can differ by half an eV or more on such a carrier, even on one structure.", "Of that relaxation, 0.34 eV is the correction for the cell's size, mostly for the ions' polarisation beyond it. The motion and its forces are only those within the cell. By the forces that set off that motion, the phonons' mean energy is 75 meV, and so the Huang–Rhys factor is 13. That makes the band 0.64 eV wide at half its height in the cold, and 0.68 eV at 300 K. The two states' parabolas cross 0.83 eV up, which is the classical barrier to capture without light. Any error in HSE06's gap passes into these energies. Stiff modes rule the phonons' mean energy, so the Huang–Rhys factor is a lower bound. This isn't the light of a transition within Ce's own d or f shells, which wasn't calculated. This hybrid's light, as it's calculated here, wasn't checked against measurement.", "Where Ce has a partly filled d or f shell, its levels are less sure, since its starting structures and spins come from semilocal functionals, and a hybrid too can misplace such a shell. Spin–orbit coupling is left out, though it is strong in the f shell of Ce. At a charge of −1 the extra electrons spread widely from each of the search's usual starting structures that settled in PBEsol, whose conduction band lies too low. So four distorted starting structures were relaxed again at a k-point where that band lies 1.12 eV higher. None gave a settled structure with those electrons localised in the gap. A DX centre isn't ruled out.", "HSE06 often makes so wide a gap too narrow, by a few tenths of an eV or, in the widest, by over 2 eV, so levels may lie further from one edge or both than is given, and one just inside the true gap may be missed."], "on DD-RSH-CAM": ["Our DFT code then relaxed the perfect cell and three of the defect's structures in DD-RSH-CAM, on the same lattice. The perfect cell's atoms moved by up to 0.02 Å, which gained 0.06 eV, and the defect's structures were given the same moves beforehand. The valence-band top and the gap of 4.49 eV are DD-RSH-CAM's by our DFT code for the crystal's own cell, whose atoms were relaxed likewise, but on a k-mesh and with its symmetry kept. That widened the gap by 0.06 eV. DD-RSH-CAM's share of exact exchange falls from 100% at short range to 24% at long range, which is the inverse of the crystal's electronic permittivity, and is half way between at 0.3 Å.", "At each structure's end our DFT code searched for a lower electronic state, with the net spin free. The atoms were held in that search, so it can miss a state that is lower only once they have moved. For the states that count it found none more than 0.03 eV lower.", "With r²SCAN, VASP also relaxed the states that are stable or nearly so in a larger supercell, of 175 atoms whose images lie 12.8 Å apart, and corrected them likewise. That changed their energies by −0.17 eV at +1 and −0.22 eV at 0. DD-RSH-CAM wasn't run in that cell, and its energies at those charges are given the same changes. Any other charge takes the change of the nearest one that was repeated without a trapped carrier. Where its own electron is spread and not trapped, that state takes the change of the one without it.", "As the Fermi level rises through the gap, the defect's charge goes from +1 to 0. (+1/0) lies 3.88 eV above the valence-band top and 0.61 eV below the conduction-band bottom. No negative state was found to be stable in the gap (but no starting structure put a second electron into the first one's distortion).", "Counting from the valence-band top, the study from r²SCAN's energies, in HSE06's gap of 3.0 eV, has (+1/0) at 1.92 eV. That puts (+1/0) 1.10 eV below HSE06's conduction-band bottom. That study's energy at a charge of 0 isn't plain r²SCAN's, whose self-interaction tends to spread a carrier. The trapped electron's energy is taken from its orbital, as calculated in the same structure without that carrier. Not all of that study's levels are settled.", "At a charge of +1, it has 5 O at 2.11 to 2.14 Å, where Ga had 5 O at 1.91 to 1.96 Å. At a charge of 0, with one unpaired electron and 95% of the atoms' spin on one Ce, it has 5 O at 2.20 to 2.27 Å, where Ga had 5 O at 1.91 to 1.96 Å.", "The defect's own relaxation in DD-RSH-CAM gained 0.04 eV at +1 and 0.08 eV at 0. With self-interaction taken out, the study in r²SCAN traps an electron 1.10 eV from the conduction-band bottom, at a charge of 0. Methods can differ by half an eV or more on such a carrier, even on one structure.", "At a charge of 0 the defect can capture a hole from the valence-band top, which frees 3.88 eV. The atoms then move, by 1.3 amu^½ Å in mass-weighted distance, and give 1.19 eV to phonons, so the emission peaks at 2.69 eV. Of that relaxation, 0.35 eV is the correction for the cell's size, mostly for the ions' polarisation beyond it. The motion and its forces are only those within the cell. By the forces that set off that motion, the phonons' mean energy is 78 meV, and so the Huang–Rhys factor is 15. That makes the band 0.71 eV wide at half its height in the cold, and 0.75 eV at 300 K. The two states' parabolas cross 1.5 eV up, which is the classical barrier to capture without light. Any error in DD-RSH-CAM's gap passes into these energies. Stiff modes rule the phonons' mean energy, so the Huang–Rhys factor is a lower bound. This isn't the light of a transition within Ce's own d or f shells, which wasn't calculated. This hybrid's light, as it's calculated here, wasn't checked against measurement.", "Where Ce has a partly filled d or f shell, its levels are less sure, since its starting structures and spins come from semilocal functionals, and a hybrid too can misplace such a shell. Spin–orbit coupling is left out, though it is strong in the f shell of Ce. At a charge of −1 the extra electrons spread widely from each of the search's usual starting structures that settled in PBEsol, whose conduction band lies too low. So four distorted starting structures were relaxed again at a k-point where that band lies 1.12 eV higher. None gave a settled structure with those electrons localised in the gap. A DX centre isn't ruled out.", "In our tests on oxides of Zn, Cd or main-group metals, DD-RSH-CAM's gap was usually wider than the measured one, in nine of them by 0.7 eV on average. So this gap may be too wide, and levels may lie nearer one edge or both than is given."]}, "run_times": ["HSE06 single point, with a search for lower states, in our DFT code (63 atoms): 171 s on 8 vCPUs (AMD EPYC).", "HSE06 relaxation, with a search for lower states, in our DFT code (63 atoms): 124 s on 8 vCPUs (AMD EPYC).", "HSE06 band edges of the host in our DFT code (7 atoms): 11 s on 16 vCPUs (AMD EPYC).", "HSE06 relaxation of the host's own cell in our DFT code (7 atoms): 36 s on 8 vCPUs (AMD EPYC).", "HSE06 band edges of the host in our DFT code (7 atoms): 19 s on 8 vCPUs (AMD EPYC).", "HSE06 relaxation, with a search for lower states, in our DFT code (63 atoms): 19 s on one H200.", "HSE06 relaxation, with a search for lower states, in our DFT code, 2 runs (63 atoms): 35 to 38 s each on one H100.", "DD-RSH-CAM single point, with a search for lower states, in our DFT code (63 atoms): 296 s on 8 vCPUs (AMD EPYC).", "DD-RSH-CAM relaxation, with a search for lower states, in our DFT code (63 atoms): 214 s on 8 vCPUs (AMD EPYC).", "DD-RSH-CAM band edges of the host in our DFT code (7 atoms): 19 s on 16 vCPUs (AMD EPYC).", "DD-RSH-CAM relaxation of the host's own cell in our DFT code (7 atoms): 60 s on 8 vCPUs (AMD EPYC).", "DD-RSH-CAM band edges of the host in our DFT code (7 atoms): 63 s on 8 vCPUs (Intel Xeon).", "DD-RSH-CAM relaxation, with a search for lower states, in our DFT code, 3 runs (63 atoms): 38 to 71 s each on one H100.", "HSE06 single point, with a search for lower states, in our DFT code (63 atoms): 12 s on one H100.", "DD-RSH-CAM single point, with a search for lower states, in our DFT code (63 atoms): 26 s on one H100.", "HSE06 single point of a reference in our DFT code, 2 runs (1 to 4 atoms): 25 to 37 s each on 8 vCPUs (AMD EPYC).", "r²SCAN single point, with a search for lower states, in our DFT code, 3 runs (63 atoms): 30 to 59 s each on 8 vCPUs (AMD EPYC).", "r²SCAN single point of a reference in our DFT code, 2 runs (1 to 4 atoms): 3 to 4 s each on 8 vCPUs (AMD EPYC)."]}